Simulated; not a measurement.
{"series": "Capture at the (0/-1) level of defects on a site of O in monoclinic ZrO₂", "what_changes": "the atom that is put in", "about": "These values are gathered from the members' own records, and the series may have further members that aren't given here. A pair of members is compared in the methods that have both. The methods disagree on it if two put it in opposite orders, each by more than any stated margin, and it's otherwise too close to tell if one is within that margin. Signs are counted likewise. A percentage is null where the mean size is within the margin. Agreement between methods doesn't show that they're right.", "quantities": [{"quantity": "the level above the valence band, in eV", "methods_and_checks": ["DFT, in supercells of 120 to 224 sites, with the screened hybrid HSE06, r²SCAN with 1/ε∞ of exact exchange (DD-r²SCAN), the middle-range hybrid HISS and plain r²SCAN. Each has its own band edges and its own curves, along the line between the two charges' minima. A small v is a vacancy. HSE06's levels passed their lab check, missing 55 measured ones, mostly in Si, Ge and GaN, by 0.13 eV on average (10% of the gap), while HISS's and r²SCAN's failed it. HSE06's differences within a host missed by 0.14 eV, nearly their own mean size, its only three in oxides were about 0.4 eV too shallow, and no gate oxide or silicon nitride was checked."], "members": [{"member": "v_O", "note": "It lies on site 1 of O's 2 kinds (4 Zr at a mean 2.21 Å in the crystal).", "HSE06": 5.01, "DD-r²SCAN": 5.4, "HISS": 5.74, "r²SCAN": 4.14}, {"member": "S_O", "note": "It lies on site 2 of O's 2 kinds (3 Zr at a mean 2.09 Å in the crystal).", "HSE06": 5.11, "DD-r²SCAN": 5.54, "HISS": 5.84}, {"member": "Cl_O", "note": "It lies on site 2 of O's 2 kinds (3 Zr at a mean 2.09 Å in the crystal). Its own record has further notes. It's outside the gap in r²SCAN.", "HSE06": 5.13, "DD-r²SCAN": 5.62, "HISS": 5.97, "r²SCAN": 4.21}, {"member": "As_O", "note": "It lies on site 2 of O's 2 kinds (3 Zr at a mean 2.09 Å in the crystal). 0 is never the stable charge. Its own record has further notes. In As_O(0), As has left its site.", "HSE06": 3.38, "DD-r²SCAN": 3.77, "HISS": 3.98, "r²SCAN": 2.64}, {"member": "Se_O", "note": "It lies on site 2 of O's 2 kinds (3 Zr at a mean 2.09 Å in the crystal). It's outside the gap in r²SCAN.", "HSE06": 5.05, "DD-r²SCAN": 5.48, "HISS": 5.77, "r²SCAN": 4.2}, {"member": "Te_O", "note": "It lies on site 2 of O's 2 kinds (3 Zr at a mean 2.09 Å in the crystal).", "HSE06": 4.92, "DD-r²SCAN": 5.34, "HISS": 5.63, "r²SCAN": 4.08}], "agreement": {"margin": 0.03, "all methods": {"on_each_member's_sign": {"agree": 6, "disagree": 0}, "on_each_pair's_order": {"agree": 12, "disagree": 0, "too_close_to_tell": 3}}, "DD-r²SCAN against HSE06": {"on_each_member's_sign": {"agree": 6, "disagree": 0}, "on_each_pair's_order": {"agree": 14, "disagree": 0, "too_close_to_tell": 1}, "mean_difference": 0.425, "mean_absolute_difference_as_percent_of_the_mean_size": 8.9, "mean_absolute_difference_in_changes_between_members_as_percent_of_their_mean_size": 6.7}, "HISS against HSE06": {"on_each_member's_sign": {"agree": 6, "disagree": 0}, "on_each_pair's_order": {"agree": 13, "disagree": 0, "too_close_to_tell": 2}, "mean_difference": 0.722, "mean_absolute_difference_as_percent_of_the_mean_size": 15.1, "mean_absolute_difference_in_changes_between_members_as_percent_of_their_mean_size": 13.6}, "r²SCAN against HSE06": {"on_each_member's_sign": {"agree": 5, "disagree": 0}, "on_each_pair's_order": {"agree": 9, "disagree": 0, "too_close_to_tell": 1}, "mean_difference": -0.844, "mean_absolute_difference_as_percent_of_the_mean_size": 18.0, "mean_absolute_difference_in_changes_between_members_as_percent_of_their_mean_size": 10.7}}}, {"quantity": "the mean of the two charges' relaxation energies, in eV", "methods_and_checks": ["DFT, in supercells of 120 to 224 sites, with the screened hybrid HSE06, r²SCAN with 1/ε∞ of exact exchange (DD-r²SCAN), the middle-range hybrid HISS and plain r²SCAN. Each has its own band edges and its own curves, along the line between the two charges' minima. A small v is a vacancy. These missed their lab check: 20 in HSE06, mostly in GaN, were too large by 0.17 eV on average (53% of their mean), as an offset and not a factor, though changes within a host were good to 28%."], "members": [{"member": "v_O", "note": "It lies on site 1 of O's 2 kinds (4 Zr at a mean 2.21 Å in the crystal). HSE06's, DD-r²SCAN's, HISS's and r²SCAN's rest on an extended curve.", "HSE06": 0.65, "DD-r²SCAN": 0.7, "HISS": 0.74}, {"member": "S_O", "note": "It lies on site 2 of O's 2 kinds (3 Zr at a mean 2.09 Å in the crystal). HSE06's, DD-r²SCAN's and HISS's rest on an extended curve.", "HSE06": 0.72, "DD-r²SCAN": 0.79, "HISS": 0.8}, {"member": "Cl_O", "note": "It lies on site 2 of O's 2 kinds (3 Zr at a mean 2.09 Å in the crystal). Its own record has further notes.", "HSE06": 0.54, "HISS": 0.64, "r²SCAN": 0.33}, {"member": "As_O", "note": "It lies on site 2 of O's 2 kinds (3 Zr at a mean 2.09 Å in the crystal). 0 is never the stable charge. Its own record has further notes. In As_O(0), As has left its site.", "HSE06": 0.9, "DD-r²SCAN": 0.91, "HISS": 0.96, "r²SCAN": 0.83}, {"member": "Se_O", "note": "It lies on site 2 of O's 2 kinds (3 Zr at a mean 2.09 Å in the crystal). HSE06's, DD-r²SCAN's, HISS's and r²SCAN's rest on an extended curve.", "HSE06": 0.75, "DD-r²SCAN": 0.77, "HISS": 0.83}, {"member": "Te_O", "note": "It lies on site 2 of O's 2 kinds (3 Zr at a mean 2.09 Å in the crystal). HSE06's, DD-r²SCAN's, HISS's and r²SCAN's rest on an extended curve.", "HSE06": 0.75, "DD-r²SCAN": 0.81, "HISS": 0.86, "r²SCAN": 0.59}]}, {"quantity": "the classical barrier to capturing an electron, in eV, where the level is in the gap and the curves give one under 2.5", "methods_and_checks": ["DFT, in supercells of 120 to 224 sites, with the screened hybrid HSE06, r²SCAN with 1/ε∞ of exact exchange (DD-r²SCAN), the middle-range hybrid HISS and plain r²SCAN. Each has its own band edges and its own curves, along the line between the two charges' minima. A small v is a vacancy. These missed their lab check: half of 16 in HSE06 were 0.12 to 2.3 eV where the measured activation energy is under 0.09, so a high one doesn't show that the real capture is slow."], "members": [{"member": "v_O", "note": "It lies on site 1 of O's 2 kinds (4 Zr at a mean 2.21 Å in the crystal). HSE06's, DD-r²SCAN's, HISS's and r²SCAN's rest on an extended curve.", "HSE06": 0.05, "DD-r²SCAN": 0.0, "HISS": 0.03}, {"member": "S_O", "note": "It lies on site 2 of O's 2 kinds (3 Zr at a mean 2.09 Å in the crystal). HSE06's, DD-r²SCAN's and HISS's rest on an extended curve.", "HSE06": 0.08, "DD-r²SCAN": 0.02, "HISS": 0.07}, {"member": "Cl_O", "note": "It lies on site 2 of O's 2 kinds (3 Zr at a mean 2.09 Å in the crystal). Its own record has further notes.", "HSE06": 0.06, "DD-r²SCAN": 0.01, "HISS": 0.08}, {"member": "As_O", "note": "It lies on site 2 of O's 2 kinds (3 Zr at a mean 2.09 Å in the crystal). 0 is never the stable charge. Its own record has further notes. In As_O(0), As has left its site."}, {"member": "Se_O", "note": "It lies on site 2 of O's 2 kinds (3 Zr at a mean 2.09 Å in the crystal). HSE06's, DD-r²SCAN's and HISS's rest on an extended curve.", "HSE06": 0.07, "DD-r²SCAN": 0.01, "HISS": 0.06}, {"member": "Te_O", "note": "It lies on site 2 of O's 2 kinds (3 Zr at a mean 2.09 Å in the crystal). HSE06's, DD-r²SCAN's, HISS's and r²SCAN's rest on an extended curve.", "HSE06": 0.04, "DD-r²SCAN": 0.0, "HISS": 0.03}]}]}